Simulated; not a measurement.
{"formula": "PbZnMnF6", "space_group": "P-31c", "property": "orbital make-up of the electronic states", "method": {"name": "r²SCAN+U (U = 1.7 eV on Mn), with Löwdin's projections of the states", "program": "our DFT code", "known_error": "In our tests on eleven compounds of Cr to Ni, VASP's U, which acts on other orbitals than our DFT code's, gave the d states 1 to 9 points more of the valence edge, in one made the lowest empty state another band's, and moved the d states' centre up by up to 0.4 eV and the anion's p down by up to 0.6 in the five where those were compared, while another choice of orbitals often changes a share by 10 to 60% of itself."}, "notes": ["Our DFT code projects the states on free atoms' orbitals, made orthogonal by Löwdin's method, and our own script averages over energy, so counts and shares are approximate.", "A shell's centre is the mean energy of the middle 80% of its filled states, over all its element's atoms, and its marks are the means around their 10% and 90% points. Its count includes its share of the bonds, so a formally empty shell has one too.", "What a shell has below the lowest energy that is counted, as in the 2s bands of N, O and F, is left out, so its count can be short.", "In our tests against measurement (in arXiv:1505.05245 and arXiv:2007.11150), r²SCAN put the d states of Zn and Cd 1.6 to 3.2 eV too high.", "Energies are from the valence-band top, and states are counted down to −12 eV, or −17 for Pb 6s and Zn 3d. A shell may have gaps between its marks, so its centre is a mean and needn't be a level. Weight in a distant band can pull a mark far out, and the centre too.", "The U lowers the filled states of the shell that it acts on and raises the empty ones, so these figures depend on its size.", "The shares of the highest filled and the lowest empty state are means over any states that are degenerate with them. Those within 0.3 eV can differ, since a flatter band nearby can outweigh that state.", "The rest of the states lies in shells that aren't named, such as most elements' outer s, or in no orbital, as between the atoms. Most metals' empty p shells aren't projected on, so their neighbours' counts and shares take in part of that weight.", "These states are calculated without spin–orbit coupling, which would split Pb 6p.", "The remaining notes are on the crystal's structure and ground state.", "In our tests on five chlorides and bromides, the gap in r²SCAN with a U was up to 1.5 eV too narrow. We have tested no fluoride, whose gap may be several eV too narrow.", "With spin–orbit coupling a gap in r²SCAN+U is usually too narrow, so it needn't be nearer the real one than the gap without.", "r²SCAN+U can choose the wrong magnetic order, or give one to a crystal that really has none."], "caution": "The crystal's structure or ground state is in some doubt; see the notes after the results.", "values": {"filled_shells": {"Pb 6s": {"electrons_per_atom": 1.9, "centre_eV": -5.77, "lower_mark_eV": -7.9, "upper_mark_eV": -1.7}, "Pb 6p": {"electrons_per_atom": 0.6, "centre_eV": -4.86, "lower_mark_eV": -6.2, "upper_mark_eV": -2.5}, "Zn 3d": {"electrons_per_atom": 10.0, "centre_eV": -4.66, "lower_mark_eV": -6.1, "upper_mark_eV": -2.6}, "Mn 3d": {"electrons_per_atom": 5.1, "centre_eV": -1.77, "lower_mark_eV": -5.1, "upper_mark_eV": -0.2}, "F 2p": {"electrons_per_atom": 5.7, "centre_eV": -4.37, "lower_mark_eV": -6.0, "upper_mark_eV": -2.6}}, "shares_within_0.3_eV_of_the_valence_band_top_percent": {"Mn 3d": 67, "F 2p": 29, "Pb 6s": 1, "Pb 6p": 1, "the rest": 2}, "shares_within_0.3_eV_of_the_conduction_band_bottom_percent": {"Pb 6p": 54, "F 2p": 8, "the rest": 38}, "shares_of_the_highest_filled_state_percent": {"Mn 3d": 61, "F 2p": 34, "Pb 6s": 5, "the rest": 1}, "shares_of_the_lowest_empty_state_percent": {"Pb 6p": 54, "F 2p": 7, "the rest": 39}, "other_spins_edge_below_the_valence_band_top_eV": 1.32, "other_spins_edge_above_the_conduction_band_bottom_eV": 0.21, "top_and_bottom_have_opposite_spins": false}, "structure": {"cell": {"a": 5.47, "c": 10.389}, "sites": [["Pb", "2b", 0, 0, 0], ["Zn", "2c", "1/3", "2/3", 0.25], ["Mn", "2d", "2/3", "1/3", 0.25], ["F", "12i", 0.0116, 0.3695, 0.1422]], "relaxed_in": "r²SCAN+U (U = 1.7 eV on Mn)", "starting_structure": "a calculated one from the Alexandria database"}, "ground_state": {"method": "r²SCAN+U", "program": "our DFT code", "energy_above_hull_meV_per_atom": 22, "magnetic_order": "ferromagnetic", "kind_of_order_is_decided_in_this_method": false}, "notes_on_the_results": {"notes": ["The remaining notes are on the crystal's structure and ground state.", "The magnetic order is undecided, since the lowest states are too close to rank with confidence.", "The gap depends on the order: in r²SCAN+U and on the same k-points, another state, with opposed spins and no net moment, has a gap that is 0.18 eV wider."]}, "run_times": {"this_property": ["Our DFT code, r²SCAN+U single point with density of states (18 atoms, 108 k-points, 864-point k-mesh for the density of states, spin-polarised): 57 s on 16 vCPUs (Intel Xeon)."]}}